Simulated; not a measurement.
{"formula": "CaPdPt3B", "space_group": "P6/mmm", "property": "Bader charges", "method": {"name": "r²SCAN, with Bader's analysis of the density", "program": "our DFT code", "known_error": "In our tests on over 100 crystals, our DFT code's and VASP's mean charges of an element differed by 0.01 e in the median, and by about 0.3 e at most, in perchlorates, where our DFT code's match a calculation with all the electrons."}, "notes": ["A Bader charge is not an oxidation state: in a salt it's usually smaller, and in an alloy it also counts how the atoms share the space.", "Our own script averages the atoms' charges, and gives any maximum of the density on a bond between two like atoms of a non-metal or metalloid to those atoms.", "Electrons between the atoms, as in an electride, count as an atom's unless the density has a maximum there.", "The values leave out spin–orbit coupling."], "values": {"mean_charges_e": {"Ca": 1.48, "Pd": -0.26, "Pt": -0.54, "B": 0.38}, "mean_basin_volumes_Å3": {"Ca": 13.2, "Pd": 18.6, "Pt": 19.7, "B": 6.1}}, "structure": {"cell": {"a": 5.441, "c": 7.577}, "sites": [["Ca", "1a", 0, 0, 0], ["Ca", "1b", 0, 0, 0.5], ["Pd", "2c", "1/3", "2/3", 0], ["Pt", "6i", 0.5, 0, 0.3012], ["B", "2d", "1/3", "2/3", 0.5]], "relaxed_in": "r²SCAN", "starting_structure": "a calculated one from the Open Quantum Materials Database"}, "ground_state": {"method": "r²SCAN", "program": "our DFT code", "energy_above_hull_meV_per_atom": 0, "magnetic_order": "none"}, "run_times": {"this_property": ["Our DFT code, r²SCAN single point with Bader charges (12 atoms, 567 k-points): 33 s on 4 vCPUs (AMD EPYC)."]}}